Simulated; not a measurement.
{"series": "A molecule breaks one of a surface atom's bonds (the proton's relay: none; the surface: amorphous SiO₂ with 1.4 free OH per nm²; the site: 1; the bond: to *O (a back bond); the atom's end groups: (OH); the atom's bonds to the solid: 3)", "what_changes": "the etchant", "about": "These values are gathered from the members' own records, and the series may have further members that aren't given here. A pair of members is compared in the methods that have both. The methods disagree on it if two put it in opposite orders, each by more than any stated margin, and it's otherwise too close to tell if one is within that margin. Signs are counted likewise. A percentage is null where the mean size is within the margin. Agreement between methods doesn't show that they're right.", "quantities": [{"quantity": "the barrier from the lowest earlier minimum on the surface to the saddle, in eV"}, {"quantity": "the largest rise on the whole way from the reactants to the products, any desorption included, in eV"}, {"quantity": "the saddle's energy from the gas, in eV", "methods_and_checks": [{"for": ["HCl", "HF"], "about": "Plane-wave PAW DFT on slabs in VASP 6.6.1, with no zero-point terms. A learned potential proposed the structures, r²SCAN+rVV10 converged them, and any other method is a single point on those. Where 17 saddles from the same search were set against experiments, mostly for small molecules on silicon and metals, r²SCAN+rVV10's energy from the gas was off by 0.38 eV on average (70% of their mean size), and too low in 16. Against seven measured activation energies of eliminations from silanes, halodisilanes and germanes in the gas, r²SCAN+rVV10 with zero-point terms was off by 0.18 eV on average (8%), and missed our mark on the changes between like reactions (0.28 eV off, or about 100% of their mean size). On those molecules ωB97M-V (7%) and CCSD(T) (5%) met our marks. The highest step of one atom's removal didn't predict the measured activation energies of eight whole etches of Si and SiO₂, and missed our mark. Three of those, all by halogens or their atoms, had a stage for which no path to a stable product was found, and the other five were off by 0.8 eV on average (about 80%). These checks, and any counts of repeated searches, are from calculations in our DFT code, another code. The quickest 26 of 28 steps that were searched afresh in both codes had the same sort of outcome, though in one a search found only a part of the path. Their r²SCAN+rVV10 barriers and other energies differed by a mean 0.018 eV (under 2%), and by at most 0.05 eV but for two reaction energies (0.13 and 0.28 eV), whose searches probably found different products. The other 2 weren't compared. RPBE has no dispersion term, so can put a state that dispersion binds, as it does a large adsorbed molecule, far too high. The methods' agreement is therefore also counted without it."}, {"for": ["H₂O"], "about": "Plane-wave PAW DFT on slabs in VASP 6.6.1, with no zero-point terms. A learned potential proposed the structures, r²SCAN+rVV10 converged them, and any other method is a single point on those. Where 17 saddles from the same search were set against experiments, mostly for small molecules on silicon and metals, r²SCAN+rVV10's energy from the gas was off by 0.38 eV on average (70% of their mean size), and too low in 16. Against seven measured activation energies of eliminations from silanes, halodisilanes and germanes in the gas, r²SCAN+rVV10 with zero-point terms was off by 0.18 eV on average (8%), and missed our mark on the changes between like reactions (0.28 eV off, or about 100% of their mean size). On those molecules ωB97M-V (7%) and CCSD(T) (5%) met our marks. The highest step of one atom's removal didn't predict the measured activation energies of eight whole etches of Si and SiO₂, and missed our mark. Three of those, all by halogens or their atoms, had a stage for which no path to a stable product was found, and the other five were off by 0.8 eV on average (about 80%). These checks, and any counts of repeated searches, are from calculations in our DFT code, another code. The quickest 26 of 28 steps that were searched afresh in both codes had the same sort of outcome, though in one a search found only a part of the path. Their r²SCAN+rVV10 barriers and other energies differed by a mean 0.018 eV (under 2%), and by at most 0.05 eV but for two reaction energies (0.13 and 0.28 eV), whose searches probably found different products. The other 2 weren't compared. RPBE has no dispersion term, so can put a state that dispersion binds, as it does a large adsorbed molecule, far too high. The methods' agreement is therefore also counted without it. A value “on a cluster” is a hybrid's on the slab, corrected to the named method on a cluster that is cut from it, and so isn't independent of that hybrid's."}]}, {"quantity": "the adsorption energy, in eV"}, {"quantity": "the reaction energy, in eV", "methods_and_checks": [{"for": ["HCl", "HF"], "about": "Plane-wave PAW DFT on slabs in VASP 6.6.1, with no zero-point terms. A learned potential proposed the structures, r²SCAN+rVV10 converged them, and any other method is a single point on those. Where 17 saddles from the same search were set against experiments, mostly for small molecules on silicon and metals, r²SCAN+rVV10's energy from the gas was off by 0.38 eV on average (70% of their mean size), and too low in 16. Against seven measured activation energies of eliminations from silanes, halodisilanes and germanes in the gas, r²SCAN+rVV10 with zero-point terms was off by 0.18 eV on average (8%), and missed our mark on the changes between like reactions (0.28 eV off, or about 100% of their mean size). On those molecules ωB97M-V (7%) and CCSD(T) (5%) met our marks. The highest step of one atom's removal didn't predict the measured activation energies of eight whole etches of Si and SiO₂, and missed our mark. Three of those, all by halogens or their atoms, had a stage for which no path to a stable product was found, and the other five were off by 0.8 eV on average (about 80%). These checks, and any counts of repeated searches, are from calculations in our DFT code, another code. The quickest 26 of 28 steps that were searched afresh in both codes had the same sort of outcome, though in one a search found only a part of the path. Their r²SCAN+rVV10 barriers and other energies differed by a mean 0.018 eV (under 2%), and by at most 0.05 eV but for two reaction energies (0.13 and 0.28 eV), whose searches probably found different products. The other 2 weren't compared. RPBE has no dispersion term, so can put a state that dispersion binds, as it does a large adsorbed molecule, far too high. The methods' agreement is therefore also counted without it."}, {"for": ["H₂O"], "about": "Plane-wave PAW DFT on slabs in VASP 6.6.1, with no zero-point terms. A learned potential proposed the structures, r²SCAN+rVV10 converged them, and any other method is a single point on those. Where 17 saddles from the same search were set against experiments, mostly for small molecules on silicon and metals, r²SCAN+rVV10's energy from the gas was off by 0.38 eV on average (70% of their mean size), and too low in 16. Against seven measured activation energies of eliminations from silanes, halodisilanes and germanes in the gas, r²SCAN+rVV10 with zero-point terms was off by 0.18 eV on average (8%), and missed our mark on the changes between like reactions (0.28 eV off, or about 100% of their mean size). On those molecules ωB97M-V (7%) and CCSD(T) (5%) met our marks. The highest step of one atom's removal didn't predict the measured activation energies of eight whole etches of Si and SiO₂, and missed our mark. Three of those, all by halogens or their atoms, had a stage for which no path to a stable product was found, and the other five were off by 0.8 eV on average (about 80%). These checks, and any counts of repeated searches, are from calculations in our DFT code, another code. The quickest 26 of 28 steps that were searched afresh in both codes had the same sort of outcome, though in one a search found only a part of the path. Their r²SCAN+rVV10 barriers and other energies differed by a mean 0.018 eV (under 2%), and by at most 0.05 eV but for two reaction energies (0.13 and 0.28 eV), whose searches probably found different products. The other 2 weren't compared. RPBE has no dispersion term, so can put a state that dispersion binds, as it does a large adsorbed molecule, far too high. The methods' agreement is therefore also counted without it. A value “on a cluster” is a hybrid's on the slab, corrected to the named method on a cluster that is cut from it, and so isn't independent of that hybrid's."}], "agreement": {"margin": 0.03, "all methods but RPBE and ωB97M-V on a cluster": {"on_each_pair's_order": {"agree": 2, "disagree": 0, "too_close_to_tell": 1}}, "all methods": {"on_each_pair's_order": {"agree": 2, "disagree": 0, "too_close_to_tell": 1}}, "HSE06-D3(BJ) against r²SCAN+rVV10": {"on_each_pair's_order": {"agree": 2, "disagree": 0, "too_close_to_tell": 1}, "mean_difference": 0.0333, "mean_absolute_difference_as_percent_of_the_mean_size": 3.6}, "rev-vdW-DF2 against r²SCAN+rVV10": {"on_each_pair's_order": {"agree": 3, "disagree": 0}, "mean_difference": 0.31, "mean_absolute_difference_as_percent_of_the_mean_size": 16.7}, "RPBE against r²SCAN+rVV10": {"on_each_pair's_order": {"agree": 3, "disagree": 0}, "mean_difference": 0.757, "mean_absolute_difference_as_percent_of_the_mean_size": 40.8}}}]}